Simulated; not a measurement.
{"formula": "AgTeSe", "space_group": "P1", "property": "spin–orbit splittings at the band edges", "method": {"name": "r²SCAN with spin–orbit coupling", "program": "dft", "known_error": "In our tests on 11 semiconductors with no atom heavier than tellurium, r²SCAN's split-off energies were typically 5% under the measured ones (in Carrier and Wei, arXiv:cond-mat/0403409), while its gaps are usually too narrow, and its spin splittings have had only one test against measurement (Sakano et al., arXiv:1205.3005)."}, "notes": ["The bands, and so the gap, were made self-consistent with spin–orbit coupling, with no atom moved.", "Coordinates of k are in the reciprocal axes of the conventional cell.", "The remaining notes are on the crystal's structure and ground state.", "r²SCAN+rVV10 puts Cu's and Ag's filled d levels too high, so such a compound's gap is typically 0.6 to 1.1 eV too narrow, and can close."], "caution": "Some of these results are doubtful; see the notes after them.", "structure": {"cell": {"a": 6.091, "b": 5.914, "c": 6.514, "alpha": 105.29, "beta": 100.85, "gamma": 120.59}, "sites": [["Ag", "1a", 0, 0, 0], ["Ag", "1a", 0.4094, 0.6968, 0.2391], ["Te", "1a", 0.6636, 0.137, 0.8215], ["Te", "1a", 0.934, 0.4844, 0.3109], ["Se", "1a", 0.2255, 0.7601, 0.8561], ["Se", "1a", 0.9228, 0.924, 0.3716]], "relaxed_in": "r²SCAN+rVV10", "starting_structure": "a calculated one from the Alexandria database"}, "values": {"r²SCAN_gap_without_the_coupling_eV": 0.37, "r²SCAN_gap_with_the_coupling_eV": 0.36, "valence_top_at": "near k = (0.02, 0.46, −0.5)", "conduction_bottom_at": "near k = (0, 0.49, −0.03)", "valence_spin_splitting_meV": 10, "valence_spin_splitting_coefficient_α_eV_Å": 0.44, "conduction_spin_splitting_meV": 27, "conduction_spin_splitting_coefficient_α_eV_Å": 0.54}, "ground_state": {"method": "r²SCAN+rVV10", "program": "dft", "energy_above_hull_meV_per_atom": 110, "magnetic_order": "none"}, "notes_on_the_results": {"notes": ["r²SCAN's gap with the coupling, 0.36 eV, is well under HSE06's with spin–orbit coupling, 0.75, which can make the spin splittings many times too large.", "Without the coupling, neither edge is a threefold level that lies clear of the other bands, so no split-off energy is given.", "Spins at the valence edge: the band's two branches lie 9.7 meV apart. The edge lies 0.046 Å⁻¹ from the zone-boundary point k = (0, 0.5, −0.5), where time reversal makes them meet, and 2.7 meV higher than the band there. Near that point they part by 2αk, with a linear coefficient α of 0.44 eV Å roughly along [0 1 3] and next to nothing across it. The edge's offset is partly in a direction with less splitting, and parts the levels only as 0.010 Å⁻¹ would at the largest α. The spins keep mostly to one axis, roughly along [2 1 2]. Their component along it makes up 99% of their squared length, with each direction of k weighted by its splitting squared. Rashba's pattern makes up 24% of the spins' squared length, with the same weights.", "Spins at the conduction edge: the band's two branches lie 27 meV apart. The edge lies 0.032 Å⁻¹ from the zone-boundary point k = (0, 0.5, 0), where time reversal makes them meet, and 6.7 meV lower than the band there. Near that point they part by 2αk, with a linear coefficient α of 0.54 eV Å roughly along [1 3 2], 0.20 along [1 0 1], and next to nothing at right angles to both. The spins mix Rashba's pattern with a radial one. Their component along any one axis makes up at most 88% of their squared length, with each direction of k weighted by its splitting squared. Rashba's pattern makes up 40% of the spins' squared length, with the same weights.", "The remaining notes are on the crystal's structure and ground state.", "The crystal's relaxation moved far from the starting structure.", "Another structure of this formula, one from Alexandria in space group R3m, lies 62 meV per atom below the crystal."]}, "run_times": {"this_property": ["r²SCAN single point, 2 runs (6 atoms): 47 s (4×4×4 k-mesh) and 73 s (252 k-points) on 4 vCPUs (Intel Xeon).", "r²SCAN single point with band energies (6 atoms, 150 k-points, bands at 375 k-points): 14 s on 16 vCPUs (Intel Xeon).", "r²SCAN single point with band energies (6 atoms, 150 k-points, bands at 53 k-points): 45 s on 4 vCPUs (Intel Xeon).", "r²SCAN+SOC single point with band energies (6 atoms, 100 k-points, with a search for the band edges over many further k-points): 56 s on 16 vCPUs (Intel Xeon).", "Together these used 30 vCPU-minutes."]}}